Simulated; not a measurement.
{"material": "In on 4H-SiC(000-1)", "family": "contacts to silicon carbide", "design": {"semiconductor": "4H-SiC", "face": "(000-1)", "contact": "In"}, "name": "In on 4H-SiC(000-1)", "semiconductor": "4H-SiC", "semiconductor_face": "(000-1)", "contact": "In", "contact_structure": "body-centred tetragonal", "contact_space_group": "I4/mmm", "spin": "none, so any magnetic order is left out", "terminating_element": null, "segregated_element": null, "method": "Periodic cells of alternating semiconductor and contact, each with two interfaces and its own orientation of the contact, which takes the strain. The learned potential PET-MAD chose each cell's endings and arrangement. Our DFT code then relaxed all but the semiconductor's middle in r²SCAN (PAW, 480 eV). A barrier joins r²SCAN's Fermi level to the bulk's HSE06 band edges through the electrostatic potential in that middle, with spin–orbit coupling in the valence edge. It is the named face's, and the interface energy is the mean of that face's and the opposite one's. The interface energy is against the bulk semiconductor and the strained contact, whose strain energy is the learned potential's, at the chemical potentials given, which are in the middle of any range that is left free, and against the pure element for any added atoms. That with no reservoir has each cell at the potentials that favour it least, of those that the two crystals allow. A relaxation has settled once its forces are under 0.12 eV/Å and the next step promises under 0.03 eV, or once they are under 0.35 eV/Å and two steps have gained under 0.03 eV.", "check_against_measurements": {"summary": "This method failed its comparison with measurements on such contacts. Against 8 published barriers of cleanly laid or reacted contacts on bare 6H-SiC, it was 0.39 eV off (root mean square), and 0.18 eV too high on average. Seven more, on oxygen-covered 3C-SiC, were 0.71 eV too low. Over all 15, the difference between two contacts was 0.51 eV off, which is worse than the 0.41 eV of predicting none, and had the right sign in only 12 of 23 pairs that differ by 0.2 eV or more. Most compounds, and interface energies, are unchecked. The calculated gaps are 0.11 to 0.14 eV under the measured ones in Hara's thesis (Kyoto University). So these values are this method's, and aren't known to be a real contact's.", "properties": {}}, "notes": ["on this polar face the barrier is rough, as the potential's slope in the semiconductor's middle is followed in a straight line to the face", "every interface is clean and at 0 K; the search lets the outer 3 to 4 Å of each crystal mix, which for a reactive metal can take up most or all of the contact, as that may be only 11 Å thick", "the search is short and can miss the lowest arrangement, and the barriers have no image lowering or band bending", "the k-mesh is shifted to leave out the zone's centre, so states at a band's very edge aren't sampled; a negative barrier means that the Fermi level lies in the band, and its size is rough", "VASP supplied the band edges' small steps from the k-mesh to the true extrema, and the spin–orbit shift", "the search could add or remove outer atoms, so the element that meets the contact needn't be the one that usually ends this face"], "caution": "Some of these results are doubtful; see the notes after them.", "electron_barrier_eV": 2.57, "hole_barrier_eV": 0.57, "hse06_band_gap_eV": 3.14, "interface_energy_J_per_m2": 1.48, "interface_energy_with_no_reservoir_J_per_m2": 1.48, "values_are": "means over the cells", "cells_without_a_result": 0, "barrier_standard_error_eV": 0.14, "barrier_standard_error_is": "from the 0.27 eV by which such a contact's cells usually scatter", "chemical_potentials_against_the_elements_eV": {"Si": -0.36, "C": -0.36, "In": 0.0}, "cells": [{"contact_face": "(100)", "contact_strains_percent": [6.5, -5.1], "area_angstrom2": 32.8, "formula": "C36In16Si36", "electron_barrier_eV": 2.55, "hole_barrier_eV": 0.59, "interface_energy_J_per_m2": 1.41, "rough_electron_barrier_at_the_opposite_face_eV": 1.28, "k_mesh": [6, 6, 1], "largest_force_eV_per_angstrom": 0.049, "relaxation_settled": true, "thickest_mixed_layer_angstrom": 0.0, "contact_atoms": 16, "contact_atoms_over_3.6_angstrom_from_the_semiconductors": 8, "structure_from_the_learned_potential": {"lattice_angstrom": [[6.152, 0.0, 0.0], [3.076, 5.327, 0.0], [-3.098, -1.738, 34.903]], "species": ["In", "In", "In", "In", "In", "In", "Si", "Si", "Si", "Si", "C", "C", "C", "C", "Si", "Si", "Si", "Si", "C", "C", "C", "C", "Si", "Si", "Si", "Si", "C", "C", "C", "C", "Si", "Si", "Si", "Si", "C", "C", "C", "C", "Si", "Si", "Si", "Si", "C", "C", "C", "C", "Si", "Si", "Si", "Si", "C", "C", "C", "C", "Si", "Si", "Si", "Si", "C", "C", "C", "C", "Si", "Si", "Si", "Si", "C", "C", "C", "C", "Si", "Si", "Si", "Si", "C", "C", "C", "C", "In", "In", "In", "In", "In", "In", "In", "In", "In", "In"], "cartesian_positions_angstrom": [[4.626, 2.658, -16.092], [0.013, -0.006, -16.092], [6.158, 5.329, -13.084], [1.544, 2.665, -13.084], [4.62, 2.665, -13.085], [3.082, 5.329, -13.085], [6.153, 5.332, -10.387], [1.539, 2.668, -10.388], [4.615, 2.668, -10.388], [3.077, 5.332, -10.388], [6.152, 3.555, -9.764], [1.539, 0.891, -9.764], [4.615, 0.892, -9.764], [3.077, 3.555, -9.764], [4.614, 0.891, -7.872], [6.152, 3.554, -7.872], [1.538, 0.891, -7.872], [3.076, 3.555, -7.873], [3.076, 1.779, -7.255], [4.614, 4.442, -7.255], [7.689, 4.442, -7.254], [6.152, 1.778, -7.254], [3.076, 1.778, -5.354], [4.614, 4.441, -5.354], [6.152, 1.778, -5.354], [7.69, 4.441, -5.353], [4.614, 0.889, -4.724], [6.152, 3.553, -4.724], [1.538, 0.889, -4.725], [3.076, 3.553, -4.724], [4.614, 0.888, -2.832], [6.152, 3.552, -2.832], [1.538, 0.888, -2.832], [3.076, 3.552, -2.832], [0.0, 0.0, -2.209], [7.69, 2.664, -2.209], [6.152, 5.327, -2.209], [4.614, 2.664, -2.209], [0.0, 0.0, -0.315], [7.69, 2.664, -0.315], [6.152, 5.327, -0.315], [4.614, 2.664, -0.315], [4.614, 0.888, 0.315], [6.152, 3.552, 0.315], [1.538, 0.888, 0.315], [3.076, 3.552, 0.315], [4.614, 0.888, 2.203], [6.152, 3.552, 2.203], [1.538, 0.888, 2.203], [3.076, 3.552, 2.203], [3.076, 1.776, 2.826], [4.614, 4.44, 2.826], [6.152, 1.776, 2.826], [7.69, 4.44, 2.826], [3.076, 1.775, 4.731], [4.614, 4.439, 4.73], [6.151, 1.776, 4.73], [7.689, 4.439, 4.731], [4.614, 0.887, 5.354], [6.151, 3.55, 5.354], [1.537, 0.887, 5.353], [3.075, 3.551, 5.352], [4.613, 0.885, 7.259], [3.075, 3.549, 7.258], [6.151, 3.549, 7.26], [1.538, 0.885, 7.258], [6.151, -0.003, 7.863], [1.538, 2.661, 7.862], [4.613, 2.661, 7.863], [3.075, -0.003, 7.863], [1.537, 2.66, 9.79], [-0.001, -0.004, 9.79], [4.614, 2.66, 9.79], [3.075, -0.004, 9.79], [1.537, 0.884, 10.348], [6.151, 3.548, 10.349], [3.075, 3.547, 10.348], [4.612, 0.884, 10.348], [1.541, 0.881, 12.633], [6.155, 3.545, 12.634], [3.079, 3.545, 12.632], [4.617, 0.881, 12.633], [1.525, 0.888, 15.74], [6.139, 3.552, 15.741], [3.063, 3.552, 15.736], [4.601, 0.888, 15.736], [4.604, 0.919, 18.811], [3.066, 3.583, 18.811]]}, "structure_relaxed_in_r2scan": {"lattice_angstrom": [[6.152, 0.0, 0.0], [3.076, 5.327, 0.0], [-3.105, -1.749, 34.755]], "species": ["In", "In", "In", "In", "In", "In", "Si", "Si", "Si", "Si", "C", "C", "C", "C", "Si", "Si", "Si", "Si", "C", "C", "C", "C", "Si", "Si", "Si", "Si", "C", "C", "C", "C", "Si", "Si", "Si", "Si", "C", "C", "C", "C", "Si", "Si", "Si", "Si", "C", "C", "C", "C", "Si", "Si", "Si", "Si", "C", "C", "C", "C", "Si", "Si", "Si", "Si", "C", "C", "C", "C", "Si", "Si", "Si", "Si", "C", "C", "C", "C", "Si", "Si", "Si", "Si", "C", "C", "C", "C", "In", "In", "In", "In", "In", "In", "In", "In", "In", "In"], "cartesian_positions_angstrom": [[4.618, 2.65, -16.023], [0.004, -0.013, -16.023], [6.152, 5.326, -13.06], [1.539, 2.662, -13.06], [4.614, 2.662, -13.072], [3.076, 5.326, -13.072], [6.153, 5.327, -10.391], [1.539, 2.664, -10.391], [4.615, 2.664, -10.394], [3.077, 5.327, -10.394], [6.152, 3.551, -9.774], [1.539, 0.888, -9.774], [4.615, 0.888, -9.775], [3.077, 3.552, -9.775], [4.614, 0.888, -7.874], [6.152, 3.551, -7.873], [1.538, 0.888, -7.873], [3.076, 3.552, -7.874], [3.076, 1.776, -7.258], [4.614, 4.439, -7.257], [7.69, 4.439, -7.257], [6.152, 1.776, -7.257], [3.076, 1.776, -5.354], [4.614, 4.44, -5.354], [6.152, 1.776, -5.354], [7.69, 4.44, -5.354], [4.614, 0.888, -4.729], [6.152, 3.552, -4.729], [1.538, 0.888, -4.729], [3.076, 3.551, -4.729], [4.614, 0.888, -2.832], [6.152, 3.552, -2.832], [1.538, 0.888, -2.832], [3.076, 3.552, -2.832], [0.0, 0.0, -2.209], [7.69, 2.664, -2.209], [6.152, 5.327, -2.209], [4.614, 2.664, -2.209], [0.0, 0.0, -0.315], [7.69, 2.664, -0.315], [6.152, 5.327, -0.315], [4.614, 2.664, -0.315], [4.614, 0.888, 0.315], [6.152, 3.552, 0.315], [1.538, 0.888, 0.315], [3.076, 3.552, 0.315], [4.614, 0.888, 2.203], [6.152, 3.552, 2.203], [1.538, 0.888, 2.203], [3.076, 3.552, 2.203], [3.076, 1.776, 2.826], [4.614, 4.44, 2.826], [6.152, 1.776, 2.826], [7.69, 4.44, 2.826], [3.076, 1.775, 4.728], [4.614, 4.439, 4.728], [6.152, 1.775, 4.728], [7.69, 4.438, 4.728], [4.614, 0.887, 5.355], [6.152, 3.551, 5.355], [1.539, 0.887, 5.355], [3.076, 3.55, 5.356], [4.615, 0.886, 7.254], [3.077, 3.55, 7.254], [6.153, 3.55, 7.254], [1.539, 0.886, 7.254], [6.153, -0.002, 7.868], [1.539, 2.662, 7.867], [4.615, 2.662, 7.867], [3.077, -0.002, 7.868], [1.539, 2.661, 9.784], [0.001, -0.003, 9.784], [4.614, 2.661, 9.784], [3.077, -0.003, 9.784], [1.539, 0.885, 10.356], [6.152, 3.549, 10.356], [3.077, 3.549, 10.356], [4.615, 0.885, 10.356], [1.538, 0.885, 12.608], [6.152, 3.548, 12.608], [3.076, 3.548, 12.61], [4.614, 0.884, 12.61], [1.529, 0.889, 15.632], [6.143, 3.552, 15.632], [3.067, 3.552, 15.645], [4.605, 0.889, 15.645], [4.589, 0.902, 18.761], [3.051, 3.566, 18.761]]}}, {"contact_face": "(101)", "contact_strains_percent": [3.2, -6.1], "area_angstrom2": 65.5, "formula": "C72In37Si72", "electron_barrier_eV": 2.49, "hole_barrier_eV": 0.64, "interface_energy_J_per_m2": 1.49, "rough_electron_barrier_at_the_opposite_face_eV": 1.22, "k_mesh": [4, 4, 1], "largest_force_eV_per_angstrom": 0.062, "relaxation_settled": true, "thickest_mixed_layer_angstrom": 0.0, "contact_atoms": 37, "contact_atoms_over_3.6_angstrom_from_the_semiconductors": 21, "structure_from_the_learned_potential": {"lattice_angstrom": [[-3.076, 5.327, 0.0], [-7.689, -7.991, 0.0], [-0.031, -3.601, 37.224]], "species": ["In", "In", "In", "In", "In", "In", "In", "In", "In", "In", "In", "In", "In", "In", "In", "Si", "Si", "Si", "Si", "Si", "Si", "Si", "Si", "C", "C", "C", "C", "C", "C", "C", "C", "Si", "Si", "Si", "Si", "Si", "Si", "Si", "Si", "C", "C", "C", "C", "C", "C", "C", "C", "Si", "Si", "Si", "Si", "Si", "Si", "Si", "Si", "C", "C", "C", "C", "C", "C", "C", "C", "Si", "Si", "Si", "Si", "Si", "Si", "Si", "Si", "C", "C", "C", "C", "C", "C", "C", "C", "Si", "Si", "Si", "Si", "Si", "Si", "Si", "Si", "C", "C", "C", "C", "C", "C", "C", "C", "Si", "Si", "Si", "Si", "Si", "Si", "Si", "Si", "C", "C", "C", "C", "C", "C", "C", "C", "Si", "Si", "Si", "Si", "Si", "Si", "Si", "Si", "C", "C", "C", "C", "C", "C", "C", "C", "Si", "Si", "Si", "Si", "Si", "Si", "Si", "Si", "C", "C", "C", "C", "C", "C", "C", "C", "Si", "Si", "Si", "Si", "Si", "Si", "Si", "Si", "C", "C", "C", "C", "C", "C", "C", "C", "In", "In", "In", "In", "In", "In", "In", "In", "In", "In", "In", "In", "In", "In", "In", "In", "In", "In", "In", "In", "In", "In"], "cartesian_positions_angstrom": [[-9.131, -5.365, -16.115], [-6.657, -0.422, -16.121], [-3.853, -2.382, -16.073], [-1.229, -0.839, -15.918], [-9.294, -1.916, -15.853], [-4.048, 1.113, -15.858], [-6.515, -3.848, -15.861], [-10.78, -2.661, -13.098], [-4.602, 2.655, -13.078], [-7.682, -2.677, -13.079], [-6.182, -0.017, -13.101], [-4.582, -2.644, -13.098], [-9.221, -5.327, -13.083], [-6.144, -5.32, -13.09], [-3.083, 0.0, -13.092], [-9.225, -5.324, -10.388], [-6.15, 0.003, -10.391], [-10.765, -2.661, -10.383], [-4.612, -2.661, -10.389], [-7.687, -2.661, -10.379], [-4.612, 2.668, -10.378], [-6.15, -5.322, -10.383], [-3.075, 0.005, -10.383], [-6.149, -1.772, -9.766], [-9.226, -1.772, -9.766], [-4.614, 0.891, -9.764], [-1.537, 0.891, -9.766], [-3.072, 3.555, -9.763], [-4.612, -4.436, -9.766], [-3.076, -1.772, -9.765], [-7.688, -4.437, -9.761], [-6.15, -1.772, -7.871], [-4.614, 0.891, -7.87], [-1.537, 0.891, -7.87], [-9.228, -1.773, -7.869], [-3.075, 3.555, -7.869], [-7.689, -4.437, -7.869], [-3.076, -1.773, -7.87], [-4.613, -4.437, -7.871], [-1.538, -0.885, -7.255], [-3.076, 1.778, -7.256], [-7.69, -0.885, -7.256], [-4.613, -0.885, -7.254], [-6.152, 1.779, -7.255], [-7.69, -6.213, -7.254], [-6.152, -3.548, -7.255], [-9.227, -3.548, -7.254], [-7.689, -6.215, -5.352], [-6.152, -3.55, -5.353], [-4.614, -0.886, -5.352], [-9.227, -3.55, -5.352], [-7.688, -0.886, -5.353], [-6.151, 1.777, -5.352], [-1.537, -0.886, -5.352], [-3.076, 1.778, -5.353], [-9.226, -1.774, -4.725], [-4.614, -4.438, -4.725], [-3.076, -1.774, -4.725], [-7.69, -4.439, -4.725], [-6.152, -1.775, -4.724], [-4.613, 0.889, -4.725], [-3.075, 3.552, -4.724], [-1.539, 0.889, -4.724], [-9.227, -1.776, -2.832], [-4.614, -4.44, -2.832], [-3.076, -1.776, -2.832], [-7.69, -4.44, -2.832], [-6.152, -1.776, -2.832], [-4.614, 0.888, -2.832], [-3.076, 3.552, -2.832], [-1.538, 0.888, -2.832], [-7.69, -2.664, -2.209], [-6.152, 0.0, -2.209], [-4.614, 2.664, -2.209], [-6.152, -5.327, -2.209], [-4.614, -2.664, -2.209], [-3.076, 0.0, -2.209], [-1.538, 2.664, -2.209], [0.0, 0.0, -2.209], [-7.69, -2.664, -0.315], [-6.152, 0.0, -0.315], [-4.614, 2.664, -0.315], [-6.152, -5.327, -0.315], [-4.614, -2.664, -0.315], [-3.076, 0.0, -0.315], [-1.538, 2.664, -0.315], [0.0, 0.0, -0.315], [-9.227, -1.776, 0.315], [-4.614, -4.44, 0.315], [-3.076, -1.776, 0.315], [-7.69, -4.44, 0.315], [-6.152, -1.776, 0.315], [-4.614, 0.888, 0.315], [-3.076, 3.552, 0.315], [-1.538, 0.888, 0.315], [-9.227, -1.776, 2.203], [-4.614, -4.44, 2.203], [-3.076, -1.776, 2.203], [-7.69, -4.44, 2.203], [-6.152, -1.776, 2.203], [-4.614, 0.888, 2.203], [-3.076, 3.552, 2.203], [-1.538, 0.888, 2.203], [-7.69, -6.215, 2.826], [-6.152, -3.552, 2.826], [-4.614, -0.888, 2.826], [-9.227, -3.552, 2.826], [-7.69, -0.888, 2.826], [-6.152, 1.776, 2.826], [-1.538, -0.888, 2.826], [-3.076, 1.776, 2.826], [-7.69, -6.216, 4.73], [-6.152, -3.552, 4.73], [-4.614, -0.888, 4.73], [-9.228, -3.553, 4.73], [-7.69, -0.889, 4.729], [-6.152, 1.775, 4.73], [-1.538, -0.888, 4.73], [-3.076, 1.775, 4.73], [-9.228, -1.777, 5.353], [-4.614, -4.441, 5.353], [-3.076, -1.777, 5.352], [-7.69, -4.44, 5.353], [-6.153, -1.777, 5.353], [-4.614, 0.887, 5.354], [-3.076, 3.55, 5.353], [-1.539, 0.887, 5.353], [-7.69, -4.442, 7.257], [-4.614, 0.886, 7.258], [-1.538, 0.886, 7.257], [-3.076, -1.778, 7.257], [-9.228, -1.778, 7.257], [-4.614, -4.442, 7.258], [-3.076, 3.549, 7.258], [-6.152, -1.779, 7.258], [-9.228, -5.33, 7.861], [-6.153, -5.33, 7.862], [-10.766, -2.667, 7.862], [-4.614, -2.666, 7.862], [-7.69, -2.667, 7.863], [-6.151, -0.003, 7.862], [-3.076, -0.003, 7.863], [-4.615, 2.661, 7.863], [-9.227, -5.33, 9.786], [-10.764, -2.667, 9.787], [-4.613, -2.668, 9.788], [-6.153, -5.331, 9.789], [-6.151, -0.005, 9.789], [-7.69, -2.667, 9.791], [-3.077, -0.004, 9.79], [-4.615, 2.66, 9.79], [-1.537, 0.884, 10.343], [-4.614, -4.444, 10.341], [-3.076, 3.547, 10.343], [-6.151, -1.782, 10.35], [-9.228, -1.779, 10.352], [-4.615, 0.885, 10.353], [-7.691, -4.443, 10.352], [-3.076, -1.779, 10.351], [-1.539, 0.89, 12.629], [-3.079, 3.548, 12.627], [-4.615, -4.443, 12.628], [-6.148, -1.787, 12.642], [-7.692, -4.457, 12.641], [-3.061, -1.781, 12.642], [-4.613, 0.867, 12.649], [-9.201, -1.782, 12.649], [-3.064, 2.006, 15.602], [-0.243, 0.072, 15.549], [-5.511, -2.92, 15.599], [-8.388, -1.008, 15.742], [-5.751, 0.504, 15.655], [-2.858, -1.445, 15.759], [-8.119, -4.454, 15.728], [-5.089, 2.383, 18.47], [-4.895, -1.051, 18.392], [-4.668, -4.41, 18.507], [-7.55, -2.545, 18.444], [-7.309, -6.001, 18.418], [-2.481, 3.929, 18.483], [-2.288, 0.534, 18.478]]}, "structure_relaxed_in_r2scan": {"lattice_angstrom": [[-3.076, 5.327, 0.0], [-7.689, -7.991, 0.0], [-0.531, -3.551, 36.766]], "species": ["In", "In", "In", "In", "In", "In", "In", "In", "In", "In", "In", "In", "In", "In", "In", "Si", "Si", "Si", "Si", "Si", "Si", "Si", "Si", "C", "C", "C", "C", "C", "C", "C", "C", "Si", "Si", "Si", "Si", "Si", "Si", "Si", "Si", "C", "C", "C", "C", "C", "C", "C", "C", "Si", "Si", "Si", "Si", "Si", "Si", "Si", "Si", "C", "C", "C", "C", "C", "C", "C", "C", "Si", "Si", "Si", "Si", "Si", "Si", "Si", "Si", "C", "C", "C", "C", "C", "C", "C", "C", "Si", "Si", "Si", "Si", "Si", "Si", "Si", "Si", "C", "C", "C", "C", "C", "C", "C", "C", "Si", "Si", "Si", "Si", "Si", "Si", "Si", "Si", "C", "C", "C", "C", "C", "C", "C", "C", "Si", "Si", "Si", "Si", "Si", "Si", "Si", "Si", "C", "C", "C", "C", "C", "C", "C", "C", "Si", "Si", "Si", "Si", "Si", "Si", "Si", "Si", "C", "C", "C", "C", "C", "C", "C", "C", "Si", "Si", "Si", "Si", "Si", "Si", "Si", "Si", "C", "C", "C", "C", "C", "C", "C", "C", "In", "In", "In", "In", "In", "In", "In", "In", "In", "In", "In", "In", "In", "In", "In", "In", "In", "In", "In", "In", "In", "In"], "cartesian_positions_angstrom": [[-9.02, -5.317, -16.02], [-6.558, -0.364, -15.996], [-3.689, -2.347, -15.898], [-1.057, -0.876, -15.803], [-9.162, -1.928, -15.686], [-3.879, 1.066, -15.749], [-6.374, -3.856, -15.698], [-10.805, -2.673, -13.052], [-4.648, 2.647, -13.084], [-7.705, -2.7, -13.06], [-6.199, -0.022, -13.068], [-4.628, -2.644, -13.059], [-9.233, -5.337, -13.065], [-6.164, -5.346, -13.057], [-3.093, -0.007, -13.069], [-9.246, -5.33, -10.398], [-6.164, -0.002, -10.4], [-10.781, -2.667, -10.39], [-4.634, -2.665, -10.393], [-7.707, -2.664, -10.392], [-4.631, 2.667, -10.398], [-6.169, -5.326, -10.39], [-3.093, 0.004, -10.396], [-6.168, -1.776, -9.773], [-9.244, -1.776, -9.773], [-4.629, 0.89, -9.775], [-1.552, 0.886, -9.774], [-3.091, 3.549, -9.773], [-4.627, -4.441, -9.775], [-3.093, -1.774, -9.777], [-7.707, -4.44, -9.772], [-6.163, -1.776, -7.875], [-4.625, 0.889, -7.876], [-1.548, 0.887, -7.876], [-9.239, -1.775, -7.874], [-3.087, 3.551, -7.875], [-7.701, -4.439, -7.874], [-3.087, -1.775, -7.877], [-4.624, -4.44, -7.876], [-1.55, -0.889, -7.257], [-3.087, 1.775, -7.257], [-7.701, -0.888, -7.257], [-4.626, -0.888, -7.258], [-6.163, 1.776, -7.258], [-7.702, -6.216, -7.256], [-6.163, -3.552, -7.257], [-9.24, -3.552, -7.256], [-7.696, -6.216, -5.354], [-6.158, -3.552, -5.355], [-4.62, -0.888, -5.355], [-9.234, -3.552, -5.354], [-7.696, -0.888, -5.355], [-6.158, 1.776, -5.355], [-1.545, -0.889, -5.355], [-3.082, 1.776, -5.355], [-9.232, -1.776, -4.728], [-4.618, -4.44, -4.728], [-3.081, -1.776, -4.728], [-7.695, -4.439, -4.728], [-6.156, -1.776, -4.728], [-4.618, 0.888, -4.728], [-3.081, 3.552, -4.728], [-1.543, 0.888, -4.728], [-9.227, -1.776, -2.832], [-4.614, -4.44, -2.832], [-3.076, -1.776, -2.832], [-7.69, -4.44, -2.832], [-6.152, -1.776, -2.832], [-4.614, 0.888, -2.832], [-3.076, 3.552, -2.832], [-1.538, 0.888, -2.832], [-7.69, -2.664, -2.209], [-6.152, 0.0, -2.209], [-4.614, 2.664, -2.209], [-6.152, -5.327, -2.209], [-4.614, -2.664, -2.209], [-3.076, 0.0, -2.209], [-1.538, 2.664, -2.209], [0.0, 0.0, -2.209], [-7.69, -2.664, -0.315], [-6.152, 0.0, -0.315], [-4.614, 2.664, -0.315], [-6.152, -5.327, -0.315], [-4.614, -2.664, -0.315], [-3.076, 0.0, -0.315], [-1.538, 2.664, -0.315], [0.0, 0.0, -0.315], [-9.227, -1.776, 0.315], [-4.614, -4.44, 0.315], [-3.076, -1.776, 0.315], [-7.69, -4.44, 0.315], [-6.152, -1.776, 0.315], [-4.614, 0.888, 0.315], [-3.076, 3.552, 0.315], [-1.538, 0.888, 0.315], [-9.227, -1.776, 2.203], [-4.614, -4.44, 2.203], [-3.076, -1.776, 2.203], [-7.69, -4.44, 2.203], [-6.152, -1.776, 2.203], [-4.614, 0.888, 2.203], [-3.076, 3.552, 2.203], [-1.538, 0.888, 2.203], [-7.69, -6.215, 2.826], [-6.152, -3.552, 2.826], [-4.614, -0.888, 2.826], [-9.227, -3.552, 2.826], [-7.69, -0.888, 2.826], [-6.152, 1.776, 2.826], [-1.538, -0.888, 2.826], [-3.076, 1.776, 2.826], [-7.683, -6.215, 4.729], [-6.146, -3.551, 4.729], [-4.608, -0.888, 4.729], [-9.222, -3.551, 4.729], [-7.683, -0.888, 4.729], [-6.145, 1.776, 4.729], [-1.532, -0.888, 4.729], [-3.07, 1.776, 4.729], [-9.219, -1.775, 5.356], [-4.606, -4.439, 5.355], [-3.068, -1.775, 5.355], [-7.682, -4.439, 5.356], [-6.144, -1.775, 5.356], [-4.606, 0.888, 5.355], [-3.068, 3.552, 5.356], [-1.53, 0.889, 5.355], [-7.676, -4.437, 7.255], [-4.6, 0.89, 7.254], [-1.524, 0.89, 7.254], [-3.063, -1.774, 7.254], [-9.214, -1.773, 7.255], [-4.6, -4.438, 7.255], [-3.063, 3.554, 7.255], [-6.138, -1.774, 7.255], [-9.212, -5.325, 7.866], [-6.137, -5.325, 7.868], [-10.75, -2.661, 7.868], [-4.599, -2.661, 7.867], [-7.675, -2.66, 7.868], [-6.136, 0.002, 7.868], [-3.06, 0.003, 7.867], [-4.599, 2.666, 7.866], [-9.206, -5.324, 9.781], [-10.745, -2.659, 9.784], [-4.591, -2.66, 9.783], [-6.132, -5.322, 9.784], [-6.132, 0.002, 9.782], [-7.67, -2.662, 9.784], [-3.054, 0.001, 9.782], [-4.596, 2.669, 9.781], [-1.519, 0.891, 10.358], [-4.593, -4.436, 10.356], [-3.056, 3.554, 10.352], [-6.131, -1.775, 10.357], [-9.208, -1.771, 10.36], [-4.593, 0.891, 10.352], [-7.67, -4.435, 10.357], [-3.056, -1.772, 10.356], [-1.518, 0.911, 12.614], [-3.049, 3.572, 12.6], [-4.578, -4.411, 12.613], [-6.137, -1.773, 12.612], [-7.703, -4.447, 12.611], [-3.034, -1.756, 12.613], [-4.595, 0.876, 12.596], [-9.169, -1.739, 12.612], [-3.125, 1.935, 15.332], [-0.286, -0.054, 15.278], [-5.558, -3.006, 15.343], [-8.526, -1.029, 15.583], [-5.825, 0.333, 15.388], [-2.884, -1.573, 15.67], [-8.204, -4.519, 15.654], [-5.206, 2.408, 18.324], [-4.95, -0.993, 18.224], [-4.838, -4.312, 18.244], [-7.63, -2.459, 18.158], [-7.375, -5.978, 18.341], [-2.616, 4.002, 18.332], [-2.404, 0.655, 18.115]]}}, {"contact_face": "(112)", "contact_strains_percent": [1.0, -6.2], "area_angstrom2": 73.7, "formula": "C81In38Si81", "electron_barrier_eV": 2.77, "hole_barrier_eV": 0.37, "interface_energy_J_per_m2": 1.54, "rough_electron_barrier_at_the_opposite_face_eV": 1.43, "k_mesh": [4, 4, 1], "largest_force_eV_per_angstrom": 0.091, "relaxation_settled": true, "thickest_mixed_layer_angstrom": 0.0, "contact_atoms": 38, "contact_atoms_over_3.6_angstrom_from_the_semiconductors": 20, "structure_from_the_learned_potential": {"lattice_angstrom": [[6.152, 5.327, 0.0], [-4.614, 7.991, 0.0], [1.002, -5.531, 36.41]], "species": ["In", "In", "In", "In", "In", "In", "In", "In", "In", "Si", "Si", "Si", "Si", "Si", "Si", "Si", "Si", "Si", "C", "C", "C", "C", "C", "C", "C", "C", "C", "Si", "Si", "Si", "Si", "Si", "Si", "Si", "Si", "Si", "C", "C", "C", "C", "C", "C", "C", "C", "C", "Si", "Si", "Si", "Si", "Si", "Si", "Si", "Si", "Si", "C", "C", "C", "C", "C", "C", "C", "C", "C", "Si", "Si", "Si", "Si", "Si", "Si", "Si", "Si", "Si", "C", "C", "C", "C", "C", "C", "C", "C", "C", "Si", "Si", "Si", "Si", "Si", "Si", "Si", "Si", "Si", "C", "C", "C", "C", "C", "C", "C", "C", "C", "Si", "Si", "Si", "Si", "Si", "Si", "Si", "Si", "Si", "C", "C", "C", "C", "C", "C", "C", "C", "C", "Si", "Si", "Si", "Si", "Si", "Si", "Si", "Si", "Si", "C", "C", "C", "C", "C", "C", "C", "C", "C", "Si", "Si", "Si", "Si", "Si", "Si", "Si", "Si", "Si", "C", "C", "C", "C", "C", "C", "C", "C", "C", "Si", "Si", "Si", "Si", "Si", "Si", "Si", "Si", "Si", "C", "C", "C", "C", "C", "C", "C", "C", "C", "In", "In", "In", "In", "In", "In", "In", "In", "In", "In", "In", "In", "In", "In", "In", "In", "In", "In", "In", "In", "In", "In", "In", "In", "In", "In", "In", "In", "In"], "cartesian_positions_angstrom": [[-1.53, 8.006, -13.083], [-4.591, 7.987, -13.06], [1.528, 8.032, -13.056], [3.125, 5.292, -13.088], [-3.1, 5.283, -13.076], [0.037, 5.255, -13.09], [4.607, 8.007, -13.073], [-0.014, 10.657, -13.129], [1.544, 2.646, -13.133], [-1.541, 7.991, -10.389], [1.536, 7.989, -10.38], [-4.615, 7.997, -10.381], [3.077, 5.336, -10.388], [-1.536, 2.66, -10.385], [0.004, 5.336, -10.386], [-3.07, 5.336, -10.38], [1.542, 2.664, -10.402], [0.006, 10.661, -10.397], [-0.001, 8.884, -9.771], [3.077, 8.881, -9.77], [-3.075, 8.884, -9.764], [-1.534, 6.218, -9.76], [1.54, 11.545, -9.764], [3.078, 3.553, -9.776], [0.004, 3.552, -9.775], [1.539, 6.218, -9.758], [4.613, 6.218, -9.756], [-0.002, 8.884, -7.874], [-3.076, 8.883, -7.873], [3.076, 8.882, -7.872], [1.539, 6.219, -7.868], [4.613, 6.219, -7.868], [-1.536, 6.219, -7.869], [1.537, 11.545, -7.871], [0.001, 3.553, -7.875], [3.076, 3.554, -7.877], [-1.537, 4.442, -7.257], [-1.539, 9.771, -7.256], [1.537, 9.769, -7.256], [0.0, 1.779, -7.255], [3.076, 7.108, -7.252], [0.0, 7.108, -7.255], [-3.077, 7.106, -7.256], [1.538, 4.441, -7.257], [4.612, 4.441, -7.256], [4.613, 4.441, -5.354], [-0.0, 1.779, -5.353], [1.538, 4.442, -5.354], [1.537, 9.768, -5.353], [-3.077, 7.106, -5.354], [-1.538, 9.77, -5.354], [3.077, 7.106, -5.352], [-1.538, 4.441, -5.353], [-0.0, 7.105, -5.353], [1.537, 11.544, -4.725], [-3.076, 8.882, -4.725], [3.075, 3.553, -4.724], [3.076, 8.881, -4.724], [-1.539, 6.217, -4.725], [-0.001, 8.88, -4.724], [4.614, 6.216, -4.724], [0.0, 3.554, -4.724], [1.538, 6.218, -4.724], [1.538, 11.543, -2.832], [-3.076, 8.879, -2.832], [3.076, 3.552, -2.832], [3.076, 8.879, -2.832], [-1.538, 6.215, -2.832], [0.0, 8.879, -2.832], [4.614, 6.215, -2.832], [0.0, 3.552, -2.832], [1.538, 6.215, -2.832], [-3.076, 5.327, -2.209], [-1.538, 7.991, -2.209], [0.0, 10.655, -2.209], [-1.538, 2.664, -2.209], [0.0, 5.327, -2.209], [1.538, 7.991, -2.209], [0.0, 0.0, -2.209], [1.538, 2.664, -2.209], [3.076, 5.327, -2.209], [-3.076, 5.327, -0.315], [-1.538, 7.991, -0.315], [0.0, 10.655, -0.315], [-1.538, 2.664, -0.315], [0.0, 5.327, -0.315], [1.538, 7.991, -0.315], [0.0, 0.0, -0.315], [1.538, 2.664, -0.315], [3.076, 5.327, -0.315], [1.538, 11.543, 0.315], [-3.076, 8.879, 0.315], [3.076, 3.552, 0.315], [3.076, 8.879, 0.315], [-1.538, 6.215, 0.315], [0.0, 8.879, 0.315], [4.614, 6.215, 0.315], [0.0, 3.552, 0.315], [1.538, 6.215, 0.315], [1.538, 11.543, 2.203], [-3.076, 8.879, 2.203], [3.076, 3.552, 2.203], [3.076, 8.879, 2.203], [-1.538, 6.215, 2.203], [0.0, 8.879, 2.203], [4.614, 6.215, 2.203], [0.0, 3.552, 2.203], [1.538, 6.215, 2.203], [4.614, 4.44, 2.826], [0.0, 1.776, 2.826], [1.538, 4.44, 2.826], [1.538, 9.767, 2.826], [-3.076, 7.103, 2.826], [-1.538, 9.767, 2.826], [3.076, 7.103, 2.826], [-1.538, 4.44, 2.826], [0.0, 7.103, 2.826], [4.614, 4.439, 4.729], [0.0, 1.775, 4.729], [1.538, 4.439, 4.729], [1.538, 9.765, 4.728], [-3.076, 7.103, 4.729], [-1.537, 9.767, 4.729], [3.076, 7.102, 4.729], [-1.538, 4.439, 4.728], [0.0, 7.102, 4.729], [1.538, 11.54, 5.352], [-3.075, 8.878, 5.352], [3.076, 3.55, 5.353], [3.076, 8.878, 5.353], [-1.539, 6.214, 5.352], [0.0, 8.878, 5.353], [4.613, 6.214, 5.352], [-0.001, 3.551, 5.353], [1.537, 6.214, 5.353], [3.077, 3.548, 7.257], [0.001, 3.549, 7.257], [1.537, 11.54, 7.256], [-1.538, 6.211, 7.257], [3.076, 8.876, 7.258], [-3.076, 8.875, 7.257], [4.612, 6.212, 7.257], [1.538, 6.211, 7.258], [0.001, 8.876, 7.257], [-1.537, 2.662, 7.862], [1.539, 2.661, 7.862], [-0.001, 5.323, 7.867], [3.075, 5.321, 7.863], [-3.077, 5.324, 7.867], [-4.615, 7.986, 7.857], [-1.537, 7.986, 7.857], [0.001, 10.652, 7.866], [1.538, 7.987, 7.862], [1.538, 2.658, 9.789], [4.612, 7.985, 9.788], [0.003, 5.324, 9.792], [-0.0, 10.65, 9.794], [-3.076, 5.324, 9.794], [3.079, 5.324, 9.788], [0.002, -0.004, 9.781], [1.536, 7.987, 9.788], [-1.538, 7.99, 9.78], [-0.003, 3.543, 10.358], [3.073, 8.871, 10.353], [-3.076, 8.874, 10.33], [4.617, 6.212, 10.334], [-0.002, 8.872, 10.341], [3.075, 3.547, 10.363], [1.538, 11.541, 10.362], [-1.534, 6.216, 10.353], [1.543, 6.214, 10.35], [0.02, 3.56, 12.653], [3.088, 3.547, 12.67], [1.535, 11.533, 12.668], [3.088, 8.919, 12.638], [-0.014, 8.899, 12.622], [-3.081, 8.88, 12.6], [-1.545, 6.184, 12.637], [4.624, 6.192, 12.608], [1.537, 6.167, 12.631], [2.268, 7.603, 15.316], [1.65, 11.907, 15.644], [-0.487, 2.857, 15.523], [-1.147, 7.101, 15.466], [2.908, 3.398, 15.651], [0.347, 9.417, 16.987], [4.311, 5.867, 17.023], [3.67, 9.981, 17.069], [1.571, 0.999, 17.025], [0.925, 5.311, 17.052], [3.634, 3.474, 18.995], [2.99, 7.696, 19.068], [2.28, 12.133, 19.03], [0.229, 2.895, 19.019], [-0.451, 7.291, 19.022], [1.686, 5.334, 20.426], [1.077, 9.575, 20.54], [5.147, 6.016, 20.752], [4.399, 10.194, 20.348], [2.344, 1.066, 20.756]]}, "structure_relaxed_in_r2scan": {"lattice_angstrom": [[6.152, 5.327, 0.0], [-4.614, 7.991, 0.0], [0.426, -5.229, 36.352]], "species": ["In", "In", "In", "In", "In", "In", "In", "In", "In", "Si", "Si", "Si", "Si", "Si", "Si", "Si", "Si", "Si", "C", "C", "C", "C", "C", "C", "C", "C", "C", "Si", "Si", "Si", "Si", "Si", "Si", "Si", "Si", "Si", "C", "C", "C", "C", "C", "C", "C", "C", "C", "Si", "Si", "Si", "Si", "Si", "Si", "Si", "Si", "Si", "C", "C", "C", "C", "C", "C", "C", "C", "C", "Si", "Si", "Si", "Si", "Si", "Si", "Si", "Si", "Si", "C", "C", "C", "C", "C", "C", "C", "C", "C", "Si", "Si", "Si", "Si", "Si", "Si", "Si", "Si", "Si", "C", "C", "C", "C", "C", "C", "C", "C", "C", "Si", "Si", "Si", "Si", "Si", "Si", "Si", "Si", "Si", "C", "C", "C", "C", "C", "C", "C", "C", "C", "Si", "Si", "Si", "Si", "Si", "Si", "Si", "Si", "Si", "C", "C", "C", "C", "C", "C", "C", "C", "C", "Si", "Si", "Si", "Si", "Si", "Si", "Si", "Si", "Si", "C", "C", "C", "C", "C", "C", "C", "C", "C", "Si", "Si", "Si", "Si", "Si", "Si", "Si", "Si", "Si", "C", "C", "C", "C", "C", "C", "C", "C", "C", "In", "In", "In", "In", "In", "In", "In", "In", "In", "In", "In", "In", "In", "In", "In", "In", "In", "In", "In", "In", "In", "In", "In", "In", "In", "In", "In", "In", "In"], "cartesian_positions_angstrom": [[-1.527, 8.025, -13.076], [-4.58, 7.974, -13.061], [1.518, 8.048, -13.051], [3.134, 5.297, -13.057], [-3.103, 5.322, -13.059], [0.028, 5.294, -13.064], [4.557, 8.038, -13.053], [-0.04, 10.672, -13.1], [1.487, 2.675, -13.095], [-1.546, 7.994, -10.399], [1.534, 7.994, -10.387], [-4.623, 7.997, -10.395], [3.069, 5.333, -10.394], [-1.539, 2.666, -10.388], [-0.003, 5.332, -10.39], [-3.075, 5.331, -10.384], [1.537, 2.665, -10.397], [0.002, 10.655, -10.396], [-0.006, 8.881, -9.77], [3.073, 8.882, -9.766], [-3.083, 8.883, -9.77], [-1.541, 6.219, -9.767], [1.535, 11.545, -9.77], [3.075, 3.552, -9.774], [-0.001, 3.554, -9.769], [1.531, 6.22, -9.766], [4.605, 6.22, -9.765], [-0.005, 8.881, -7.872], [-3.082, 8.882, -7.873], [3.072, 8.882, -7.869], [1.533, 6.219, -7.869], [4.606, 6.219, -7.871], [-1.543, 6.219, -7.869], [1.533, 11.544, -7.871], [-0.002, 3.554, -7.871], [3.073, 3.552, -7.874], [-1.541, 4.442, -7.253], [-1.543, 9.769, -7.255], [1.534, 9.768, -7.252], [-0.006, 1.778, -7.254], [3.07, 7.106, -7.25], [-0.004, 7.106, -7.252], [-3.081, 7.105, -7.254], [1.536, 4.442, -7.255], [4.61, 4.442, -7.255], [4.611, 4.441, -5.354], [-0.002, 1.778, -5.353], [1.536, 4.441, -5.354], [1.536, 9.768, -5.352], [-3.078, 7.104, -5.353], [-1.54, 9.768, -5.354], [3.074, 7.105, -5.351], [-1.539, 4.442, -5.353], [-0.002, 7.104, -5.352], [1.536, 11.544, -4.727], [-3.078, 8.88, -4.727], [3.074, 3.553, -4.727], [3.075, 8.881, -4.727], [-1.54, 6.217, -4.727], [-0.002, 8.88, -4.727], [4.612, 6.217, -4.727], [-0.001, 3.553, -4.727], [1.536, 6.216, -4.727], [1.538, 11.543, -2.832], [-3.076, 8.879, -2.832], [3.076, 3.552, -2.832], [3.076, 8.879, -2.832], [-1.538, 6.215, -2.832], [0.0, 8.879, -2.832], [4.614, 6.215, -2.832], [0.0, 3.552, -2.832], [1.538, 6.215, -2.832], [-3.076, 5.327, -2.209], [-1.538, 7.991, -2.209], [0.0, 10.655, -2.209], [-1.538, 2.664, -2.209], [0.0, 5.327, -2.209], [1.538, 7.991, -2.209], [0.0, 0.0, -2.209], [1.538, 2.664, -2.209], [3.076, 5.327, -2.209], [-3.076, 5.327, -0.315], [-1.538, 7.991, -0.315], [0.0, 10.655, -0.315], [-1.538, 2.664, -0.315], [0.0, 5.327, -0.315], [1.538, 7.991, -0.315], [0.0, 0.0, -0.315], [1.538, 2.664, -0.315], [3.076, 5.327, -0.315], [1.538, 11.543, 0.315], [-3.076, 8.879, 0.315], [3.076, 3.552, 0.315], [3.076, 8.879, 0.315], [-1.538, 6.215, 0.315], [0.0, 8.879, 0.315], [4.614, 6.215, 0.315], [0.0, 3.552, 0.315], [1.538, 6.215, 0.315], [1.538, 11.543, 2.203], [-3.076, 8.879, 2.203], [3.076, 3.552, 2.203], [3.076, 8.879, 2.203], [-1.538, 6.215, 2.203], [0.0, 8.879, 2.203], [4.614, 6.215, 2.203], [0.0, 3.552, 2.203], [1.538, 6.215, 2.203], [4.614, 4.44, 2.826], [0.0, 1.776, 2.826], [1.538, 4.44, 2.826], [1.538, 9.767, 2.826], [-3.076, 7.103, 2.826], [-1.538, 9.767, 2.826], [3.076, 7.103, 2.826], [-1.538, 4.44, 2.826], [0.0, 7.103, 2.826], [4.616, 4.437, 4.727], [0.002, 1.773, 4.727], [1.539, 4.438, 4.727], [1.539, 9.764, 4.726], [-3.075, 7.102, 4.727], [-1.536, 9.765, 4.727], [3.078, 7.102, 4.727], [-1.536, 4.438, 4.726], [0.002, 7.101, 4.727], [1.54, 11.54, 5.35], [-3.073, 8.878, 5.351], [3.078, 3.55, 5.351], [3.078, 8.878, 5.35], [-1.536, 6.213, 5.349], [0.002, 8.877, 5.35], [4.615, 6.212, 5.351], [0.002, 3.548, 5.349], [1.541, 6.213, 5.351], [3.079, 3.547, 7.249], [0.003, 3.546, 7.247], [1.539, 11.538, 7.248], [-1.535, 6.211, 7.247], [3.078, 8.875, 7.247], [-3.073, 8.876, 7.249], [4.616, 6.211, 7.249], [1.54, 6.211, 7.248], [0.004, 8.876, 7.248], [-1.535, 2.66, 7.858], [1.542, 2.661, 7.861], [0.002, 5.321, 7.859], [3.078, 5.322, 7.861], [-3.074, 5.324, 7.86], [-4.611, 7.985, 7.858], [-1.534, 7.986, 7.856], [0.002, 10.651, 7.865], [1.542, 7.987, 7.858], [1.54, 2.659, 9.776], [4.612, 7.984, 9.77], [0.001, 5.319, 9.769], [-0.001, 10.649, 9.782], [-3.08, 5.322, 9.77], [3.077, 5.318, 9.775], [0.001, -0.006, 9.77], [1.536, 7.985, 9.771], [-1.536, 7.986, 9.768], [-0.002, 3.542, 10.35], [3.073, 8.87, 10.342], [-3.075, 8.872, 10.334], [4.613, 6.211, 10.339], [-0.001, 8.869, 10.346], [3.076, 3.544, 10.367], [1.538, 11.539, 10.36], [-1.537, 6.209, 10.342], [1.539, 6.21, 10.344], [0.018, 3.55, 12.6], [3.08, 3.536, 12.638], [1.527, 11.538, 12.62], [3.108, 8.912, 12.583], [0.014, 8.885, 12.602], [-3.079, 8.869, 12.58], [-1.562, 6.167, 12.575], [4.619, 6.186, 12.589], [1.514, 6.15, 12.583], [2.413, 7.48, 15.158], [1.694, 11.86, 15.632], [-0.4, 2.792, 15.456], [-1.08, 7.142, 15.309], [2.955, 3.363, 15.677], [0.527, 9.254, 16.925], [4.399, 5.893, 17.05], [3.757, 9.896, 17.003], [1.683, 0.918, 17.003], [0.939, 5.398, 16.994], [3.678, 3.44, 19.048], [2.747, 7.708, 18.961], [2.143, 12.298, 19.158], [0.189, 2.911, 18.94], [-0.67, 7.431, 19.054], [1.685, 5.333, 20.554], [1.157, 9.602, 20.71], [4.934, 6.252, 20.8], [4.461, 10.205, 20.481], [2.213, 1.23, 20.827]]}}, {"contact_face": "(110)", "contact_strains_percent": [6.5, 0.6], "area_angstrom2": 49.2, "formula": "C54In24Si54", "electron_barrier_eV": 2.45, "hole_barrier_eV": 0.68, "interface_energy_J_per_m2": 1.5, "rough_electron_barrier_at_the_opposite_face_eV": 1.18, "k_mesh": [6, 4, 1], "largest_force_eV_per_angstrom": 0.083, "relaxation_settled": true, "thickest_mixed_layer_angstrom": 0.0, "contact_atoms": 24, "contact_atoms_over_3.6_angstrom_from_the_semiconductors": 12, "structure_from_the_learned_potential": {"lattice_angstrom": [[4.614, 2.664, 0.0], [-4.614, 7.991, 0.0], [1.667, 0.188, 35.391]], "species": ["In", "In", "In", "In", "In", "In", "Si", "Si", "Si", "Si", "Si", "Si", "C", "C", "C", "C", "C", "C", "Si", "Si", "Si", "Si", "Si", "Si", "C", "C", "C", "C", "C", "C", "Si", "Si", "Si", "Si", "Si", "Si", "C", "C", "C", "C", "C", "C", "Si", "Si", "Si", "Si", "Si", "Si", "C", "C", "C", "C", "C", "C", "Si", "Si", "Si", "Si", "Si", "Si", "C", "C", "C", "C", "C", "C", "Si", "Si", "Si", "Si", "Si", "Si", "C", "C", "C", "C", "C", "C", "Si", "Si", "Si", "Si", "Si", "Si", "C", "C", "C", "C", "C", "C", "Si", "Si", "Si", "Si", "Si", "Si", "C", "C", "C", "C", "C", "C", "Si", "Si", "Si", "Si", "Si", "Si", "C", "C", "C", "C", "C", "C", "In", "In", "In", "In", "In", "In", "In", "In", "In", "In", "In", "In", "In", "In", "In", "In", "In", "In"], "cartesian_positions_angstrom": [[-1.532, 8.006, -13.104], [-1.52, 2.656, -13.102], [-4.563, 8.018, -13.079], [1.59, 2.689, -13.077], [1.501, 7.97, -13.075], [-0.035, 5.3, -13.075], [-1.535, 7.995, -10.388], [-1.536, 2.668, -10.387], [1.544, 7.997, -10.38], [0.005, 5.333, -10.38], [1.536, 2.666, -10.382], [-4.615, 7.993, -10.383], [-1.534, 6.221, -9.764], [1.542, 6.22, -9.764], [0.002, 8.881, -9.765], [-0.0, 3.555, -9.765], [3.075, 3.555, -9.768], [-3.075, 8.88, -9.768], [1.539, 6.218, -7.868], [-1.537, 6.219, -7.868], [0.0, 8.882, -7.869], [-0.0, 3.554, -7.869], [3.075, 3.555, -7.87], [-3.075, 8.882, -7.87], [0.001, 7.106, -7.254], [-1.538, 4.443, -7.254], [-3.076, 7.106, -7.256], [1.537, 4.442, -7.255], [-1.538, 9.77, -7.256], [-0.0, 1.778, -7.256], [-1.538, 9.769, -5.353], [0.0, 1.777, -5.353], [-0.0, 7.106, -5.352], [-3.076, 7.106, -5.352], [1.539, 4.441, -5.352], [-1.537, 4.441, -5.352], [-0.0, 8.881, -4.725], [1.538, 0.89, -4.724], [1.538, 6.217, -4.725], [-1.539, 6.217, -4.725], [3.076, 3.553, -4.724], [0.001, 3.553, -4.725], [0.0, 8.879, -2.832], [1.538, 0.888, -2.832], [1.538, 6.215, -2.832], [-1.538, 6.215, -2.832], [3.076, 3.552, -2.832], [0.0, 3.552, -2.832], [-3.076, 5.327, -2.209], [-1.538, 7.991, -2.209], [-1.538, 2.664, -2.209], [0.0, 5.327, -2.209], [0.0, 0.0, -2.209], [1.538, 2.664, -2.209], [-3.076, 5.327, -0.315], [-1.538, 7.991, -0.315], [-1.538, 2.664, -0.315], [0.0, 5.327, -0.315], [0.0, 0.0, -0.315], [1.538, 2.664, -0.315], [0.0, 8.879, 0.315], [1.538, 0.888, 0.315], [1.538, 6.215, 0.315], [-1.538, 6.215, 0.315], [3.076, 3.552, 0.315], [0.0, 3.552, 0.315], [0.0, 8.879, 2.203], [1.538, 0.888, 2.203], [1.538, 6.215, 2.203], [-1.538, 6.215, 2.203], [3.076, 3.552, 2.203], [0.0, 3.552, 2.203], [-1.538, 9.767, 2.826], [0.0, 1.776, 2.826], [0.0, 7.103, 2.826], [-3.076, 7.103, 2.826], [1.538, 4.44, 2.826], [-1.538, 4.44, 2.826], [-1.538, 9.767, 4.729], [0.001, 1.775, 4.729], [-0.0, 7.102, 4.729], [-3.077, 7.102, 4.729], [1.538, 4.439, 4.729], [-1.538, 4.439, 4.729], [-0.001, 8.878, 5.353], [1.538, 0.886, 5.353], [1.538, 6.214, 5.353], [-1.539, 6.215, 5.353], [3.076, 3.551, 5.353], [-0.0, 3.551, 5.353], [-1.538, 6.212, 7.257], [-0.001, 8.877, 7.256], [1.538, 6.213, 7.256], [1.538, 0.886, 7.257], [-0.001, 3.549, 7.258], [3.076, 3.549, 7.258], [-3.077, 5.325, 7.863], [-1.538, 7.988, 7.863], [-4.613, 7.988, 7.863], [0.001, 5.325, 7.863], [-1.539, 2.661, 7.863], [1.537, 2.661, 7.864], [1.537, 7.986, 9.787], [-1.54, 7.988, 9.787], [0.001, -0.003, 9.787], [0.001, 5.324, 9.787], [1.539, 2.66, 9.788], [-1.538, 2.662, 9.788], [-1.537, 6.212, 10.345], [-0.0, 8.876, 10.346], [1.538, 6.211, 10.349], [3.076, 3.549, 10.345], [-3.077, 8.876, 10.35], [0.0, 3.547, 10.346], [-1.582, 6.187, 12.631], [3.126, 3.573, 12.629], [-0.034, 8.85, 12.633], [0.042, 3.574, 12.632], [1.531, 6.214, 12.647], [1.552, 0.88, 12.649], [-3.809, 7.235, 15.446], [-0.322, 6.554, 15.442], [-1.464, 3.21, 15.419], [1.964, 2.567, 15.414], [-0.333, 1.251, 17.57], [-1.479, 8.554, 17.558], [-2.622, 5.225, 17.55], [0.839, 4.575, 17.559], [-1.499, 3.262, 19.667], [1.957, 2.567, 19.622], [-3.795, 7.212, 19.619], [-0.324, 6.548, 19.663]]}, "structure_relaxed_in_r2scan": {"lattice_angstrom": [[4.614, 2.664, 0.0], [-4.614, 7.991, 0.0], [2.361, -0.182, 35.23]], "species": ["In", "In", "In", "In", "In", "In", "Si", "Si", "Si", "Si", "Si", "Si", "C", "C", "C", "C", "C", "C", "Si", "Si", "Si", "Si", "Si", "Si", "C", "C", "C", "C", "C", "C", "Si", "Si", "Si", "Si", "Si", "Si", "C", "C", "C", "C", "C", "C", "Si", "Si", "Si", "Si", "Si", "Si", "C", "C", "C", "C", "C", "C", "Si", "Si", "Si", "Si", "Si", "Si", "C", "C", "C", "C", "C", "C", "Si", "Si", "Si", "Si", "Si", "Si", "C", "C", "C", "C", "C", "C", "Si", "Si", "Si", "Si", "Si", "Si", "C", "C", "C", "C", "C", "C", "Si", "Si", "Si", "Si", "Si", "Si", "C", "C", "C", "C", "C", "C", "Si", "Si", "Si", "Si", "Si", "Si", "C", "C", "C", "C", "C", "C", "In", "In", "In", "In", "In", "In", "In", "In", "In", "In", "In", "In", "In", "In", "In", "In", "In", "In"], "cartesian_positions_angstrom": [[-1.489, 7.99, -13.072], [-1.573, 2.625, -13.072], [-4.563, 8.007, -13.077], [1.546, 2.666, -13.07], [1.546, 7.947, -13.062], [-0.041, 5.275, -13.068], [-1.528, 7.986, -10.388], [-1.52, 2.663, -10.389], [1.55, 7.988, -10.386], [0.016, 5.326, -10.387], [1.552, 2.66, -10.39], [-4.602, 7.984, -10.389], [-1.525, 6.212, -9.768], [1.554, 6.212, -9.768], [0.011, 8.874, -9.767], [0.016, 3.549, -9.769], [3.091, 3.549, -9.77], [-3.064, 8.875, -9.767], [1.549, 6.214, -7.87], [-1.528, 6.213, -7.87], [0.01, 8.876, -7.871], [0.012, 3.551, -7.872], [3.087, 3.55, -7.872], [-3.066, 8.877, -7.871], [0.009, 7.1, -7.252], [-1.527, 4.437, -7.253], [-3.067, 7.101, -7.252], [1.549, 4.439, -7.253], [-1.528, 9.765, -7.252], [0.01, 1.775, -7.252], [-1.534, 9.766, -5.352], [0.005, 1.774, -5.352], [0.004, 7.102, -5.353], [-3.072, 7.102, -5.352], [1.544, 4.438, -5.353], [-1.532, 4.439, -5.354], [0.004, 8.878, -4.726], [1.542, 0.887, -4.726], [1.542, 6.215, -4.727], [-1.534, 6.215, -4.727], [3.08, 3.551, -4.726], [0.004, 3.551, -4.726], [0.0, 8.879, -2.832], [1.538, 0.888, -2.832], [1.538, 6.215, -2.832], [-1.538, 6.215, -2.832], [3.076, 3.552, -2.832], [0.0, 3.552, -2.832], [-3.076, 5.327, -2.209], [-1.538, 7.991, -2.209], [-1.538, 2.664, -2.209], [0.0, 5.327, -2.209], [0.0, 0.0, -2.209], [1.538, 2.664, -2.209], [-3.076, 5.327, -0.315], [-1.538, 7.991, -0.315], [-1.538, 2.664, -0.315], [0.0, 5.327, -0.315], [0.0, 0.0, -0.315], [1.538, 2.664, -0.315], [0.0, 8.879, 0.315], [1.538, 0.888, 0.315], [1.538, 6.215, 0.315], [-1.538, 6.215, 0.315], [3.076, 3.552, 0.315], [0.0, 3.552, 0.315], [0.0, 8.879, 2.203], [1.538, 0.888, 2.203], [1.538, 6.215, 2.203], [-1.538, 6.215, 2.203], [3.076, 3.552, 2.203], [0.0, 3.552, 2.203], [-1.538, 9.767, 2.826], [0.0, 1.776, 2.826], [0.0, 7.103, 2.826], [-3.076, 7.103, 2.826], [1.538, 4.44, 2.826], [-1.538, 4.44, 2.826], [-1.538, 9.769, 4.729], [-0.001, 1.78, 4.73], [-0.001, 7.107, 4.729], [-3.075, 7.107, 4.729], [1.54, 4.445, 4.73], [-1.537, 4.441, 4.729], [0.001, 8.883, 5.353], [1.536, 0.892, 5.353], [1.537, 6.222, 5.353], [-1.538, 6.217, 5.354], [3.077, 3.554, 5.353], [0.004, 3.557, 5.353], [-1.534, 6.224, 7.254], [0.003, 8.886, 7.253], [1.54, 6.224, 7.253], [1.54, 0.894, 7.253], [0.001, 3.558, 7.253], [3.077, 3.559, 7.254], [-3.072, 5.338, 7.867], [-1.534, 8.001, 7.868], [-4.612, 7.998, 7.867], [0.003, 5.335, 7.866], [-1.537, 2.672, 7.867], [1.54, 2.67, 7.867], [1.541, 8.003, 9.782], [-1.533, 8.002, 9.784], [0.007, 0.014, 9.782], [0.007, 5.339, 9.781], [1.544, 2.676, 9.781], [-1.532, 2.676, 9.781], [-1.53, 6.226, 10.357], [0.006, 8.896, 10.359], [1.546, 6.227, 10.354], [3.08, 3.565, 10.35], [-3.069, 8.894, 10.355], [0.006, 3.563, 10.351], [-1.593, 6.198, 12.61], [3.142, 3.6, 12.601], [-0.048, 8.86, 12.617], [0.055, 3.606, 12.607], [1.532, 6.238, 12.61], [1.555, 0.898, 12.611], [-3.743, 7.257, 15.294], [-0.291, 6.534, 15.297], [-1.523, 3.063, 15.232], [1.866, 2.573, 15.225], [-0.397, 1.147, 17.464], [-1.58, 8.53, 17.367], [-2.754, 5.135, 17.381], [0.686, 4.527, 17.458], [-1.463, 3.307, 19.496], [2.021, 2.557, 19.487], [-3.821, 7.11, 19.582], [-0.469, 6.646, 19.577]]}}], "notes_on_the_results": {"notes": ["at hole barriers under 0.48 eV the Fermi level is inside r²SCAN's own valence band, whose holes may hold the barrier up", "the learned potential has this contact's own cell up to 4% from r²SCAN's, so its choice of cells, and the strain energy that the interface energy rests on, are less sure"]}, "run_times": ["structure search with the learned potential PET-MAD, 7 runs (88 to 204 atoms): 557 to 1,386 s each on 16 vCPUs (AMD EPYC, Intel Xeon).", "r²SCAN relaxation in our DFT code, 4 runs (88 to 200 atoms): 110 to 340 s each on 16 vCPUs (Intel Xeon).", "r²SCAN single point in our DFT code (88 atoms): 91 s on 16 vCPUs (AMD EPYC).", "r²SCAN single point in our DFT code, 3 runs (132 to 200 atoms): 122 to 264 s each on 16 vCPUs (AMD EPYC, Intel Xeon)."]}